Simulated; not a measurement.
{"formula": "Li2PbPaBr8", "space_group": "P-1", "property": "refractive index and optical absorption", "method": {"name": "r²SCAN+rVV10 by independent particles, moved to HSE06's gap, without excitons, local fields, phonons or spin–orbit coupling", "program": "dft", "known_error": "We have no test on magnets, and in our tests on 54 other crystals with direct gaps over 1.2 eV, it missed the refractive index measured below the gap by 3% on average."}, "notes": ["Spin–orbit coupling, which is left out, splits a partly filled f shell, and may change the gap and this spectrum markedly.", "The onsets share the error of HSE06's gap. We have no test on such magnets, and in our tests on four magnetic dioxides of actinides HSE06 missed the measured gap by 0.3 eV on average.", "Coordinates of k are in the reciprocal axes of the conventional cell.", "The remaining notes are on the crystal's structure and ground state.", "Few compounds of Pa have been made, so a missing competing phase is likelier than usual.", "A partly filled 5f shell has several states in r²SCAN, and a calculation can end in one that is up to 0.1 eV per atom above the lowest, with another gap and another ranking of the magnetic orders.", "r²SCAN puts the filled 5f levels of protactinium too high and the empty ones too low, so the real gap may be much wider than r²SCAN's, as it was by 1.5 to 2 eV in our tests of three dioxides.", "With spin–orbit coupling a gap in r²SCAN+rVV10 is usually too narrow, so it needn't be nearer the real one than the gap without.", "r²SCAN+rVV10 can choose the wrong magnetic order, or give one to a crystal that really has none."], "caution": "Some of these results are doubtful; see the notes after them.", "structure": {"cell": {"a": 6.79, "b": 6.917, "c": 8.763, "alpha": 71.98, "beta": 89.99, "gamma": 78.55}, "sites": [["Li", "2i", 0.4607, 0.3515, 0.1748], ["Pb", "1a", 0, 0, 0], ["Pa", "1b", 0, 0, 0.5], ["Br", "2i", 0.1236, 0.2375, 0.6741], ["Br", "2i", 0.0976, 0.2683, 0.2013], ["Br", "2i", 0.3823, 0.7514, 0.5428], ["Br", "2i", 0.4137, 0.738, 0.0666]], "relaxed_in": "r²SCAN+rVV10", "starting_structure": "a calculated one from the Alexandria database"}, "values": {"refractive_index_at_long_wavelengths": 1.84, "electronic_permittivity": 3.38, "refractive_index_at_589_nm": 1.88, "refractive_index_at_589_nm_by_polarisation": {"at 32° from b": 1.83, "at 35° from c": 1.89, "at 49° from a": 1.91}, "birefringence_at_long_wavelengths": 0.07, "birefringence_at_589_nm": 0.077, "abbe_number": 33, "onset_of_direct_absorption_at_1_per_μm_eV": 4.39, "onset_above_band_gap_eV": 1.17, "onset_of_direct_absorption_at_10_per_μm_eV": 5.86, "direct_absorption_at_589_nm_per_μm": 0, "efficiency_of_an_ideal_solar_cell_0.5_μm_thick_by_direct_absorption_percent": 0.2}, "ground_state": {"method": "r²SCAN+rVV10", "program": "dft", "energy_above_hull_meV_per_atom": 44, "magnetic_order": "ferromagnetic", "kind_of_order_is_decided_in_this_method": false}, "notes_on_the_results": {"notes": ["Every transition is moved up by 2.02 eV, which makes the least direct gap 3.22 eV, as in HSE06. That is also its band gap.", "The transition across r²SCAN+rVV10's least direct gap, at the zone-boundary point k = (0.5, 0, −0.5), is forbidden or nearly so: its Kane energy 2|p|²/m is under 0.01 eV. The first transition at that point whose mean Kane energy is 1 eV or more lies 2.92 eV higher.", "Direct absorption that is under 1 per μm, but can still matter in a thick piece, begins at the least direct gap of 3.22 eV.", "Some polarisation reaches 1 per μm at 4.34 eV, and each has done so by 4.79 eV. But they don't all reach it at once until 5.17 eV.", "Up to 10 eV, the mean ε₂, smoothed by 0.1 eV, has peaks of 7.1 at 7.3 eV and 5.9 at 7.8 eV.", "The shift exceeds the gap that it corrects, so the strength of the absorption near the edge is uncertain. Where that absorption is strong, the index is uncertain too, even at long wavelengths. In a magnet one shift for all transitions is crude, and those within an ion's own shell, which colour many such crystals, are missing. With Pb and Pa, spin–orbit coupling could lower the edge by anything from almost nothing to about 1.2 eV, and no value from this spectrum is corrected for that. If p, d or f levels of Pb and Pa form a band edge, spin–orbit coupling mixes them, which can brighten a weak or forbidden transition, though not one that parity forbids, and can shrink the spread between polarisations. r²SCAN+rVV10 misplaces the f levels of Pa, so the transitions from or to them are unreliable.", "The remaining notes are on the crystal's structure and ground state.", "The ground state's moments on protactinium are the spins alone, without the orbital moments that spin–orbit coupling brings. The real moments on protactinium, and their order, may be quite different, or they may vanish.", "The magnetic order is undecided, since the lowest states are too close to rank with confidence."]}, "run_times": {"this_property": ["HSE06 single point with band energies, 2 runs (12 atoms, 18 k-points, bands at 6 k-points, spin-polarised): 5.9 to 6.5 min each on 16 vCPUs (Intel Xeon).", "PBEsol+U single point, 2 runs (12 atoms, 12 k-points, spin-polarised): 22 to 35 s each on 4 vCPUs (Intel Xeon).", "PBEsol+U search for the lowest filling of the orbitals (12 atoms, 12 k-points, spin-polarised, light settings): 50 s on 4 vCPUs (Intel Xeon).", "r²SCAN+rVV10 single point with independent-particle optics, 2 runs (12 atoms, 120 k-points, spin-polarised): 1.9 min (1 k-point for the optics, 32 empty bands) and 13 min (79 empty bands, k·p interpolation between the k-points) on 16 vCPUs (Intel Xeon).", "Together these used 7.4 vCPU-hours."]}}